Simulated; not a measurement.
{"formula": "C12H15N7O2", "space_group": "P2_1/m", "property": "relaxed structure and formation energy", "method": {"name": "r²SCAN+rVV10", "program": "dft", "known_error": "On molecular and organic crystals with hydrogen in our tests, none with a Hubbard U, it put 14 formation energies 0.1 eV per atom below their measured enthalpies, and made volumes 5% too small, on average. Its competing phases and elements may have used any of our builds. Put on one zero, their energies agreed within 0.13 meV per atom in nine of ten, but about one magnetic run in fifty ended in another state."}, "notes": ["A learned potential took the relaxation's first steps, and DFT finished it. No distortion of lower symmetry was looked for, except any that an order of spins or orbitals brings, so the crystal may be unstable against one.", "The hull is built from a list of measured and predicted phases of these elements, in the same method. Most of those were relaxed by a learned potential and then loosely by DFT, which in a few left the potential's cell as it was.", "The formation energy leaves out zero-point energy, which matters with so much hydrogen, and in our tests those of compounds rich in N–H bonds lay 0.06 to 0.19 eV per atom below their measured enthalpies.", "The cohesive energy is relative to free atoms, and not to free molecules.", "An organic compound can lie far above the hull and still keep, since its bonds change only over high barriers.", "The groups are judged by their atoms' distances, and leave out bonds to metals.", "A label such as C1 counts that element's sites, in the structure's order.", "The formation energy is relative to graphite, H₂ molecules, O₂ molecules and N₂ molecules.", "Our list of phases has no other structure of this formula, so none was compared.", "In a crystal of molecules, the gap in r²SCAN+rVV10 was typically 35 to 45% narrower than by G₀W₀ in our tests."], "values": {"formation_energy_eV_per_atom": -0.214, "energy_above_hull_meV_per_atom": 138, "cohesive_energy_eV_per_atom": 4.85, "band_gap_eV": 3.29, "gap_is_direct": false, "least_direct_gap_eV": 3.36, "density_g_per_cm3": 1.56, "volume_Å3_per_atom": 8.55, "magnetic_order": "none", "covalent_groups_of_non_metals_per_formula_unit": {"C6H7N5": 1, "C6H8N2O2": 1}, "dimensions_of_bonding": 0, "is_polar": false, "nearest_neighbours_Å": {"H–N": 1.01, "C–H": 1.08, "C–O": 1.23, "C–N": 1.32, "C–C": 1.36}, "neighbours": {"C1": "1 N at 1.38 Å and 2 C at 1.39 and 1.41 Å", "C2": "1 H at 1.09 Å, 1 C at 1.36 Å and 1 N at 1.37 Å (C–C–N 123°)", "C3 and C9": "2 N at 1.33 to 1.37 Å and 1 C at 1.39 to 1.41 Å", "C4": "1 O at 1.23 Å and 2 N at 1.37 and 1.38 Å", "C5 and C10": "1 H at 1.08 to 1.09 Å and 2 N at 1.32 to 1.37 Å (N–C–N 113 to 130°)", "C6 and C7": "3 H at 1.09 Å and 1 N at 1.45 to 1.46 Å", "C8": "3 H at 1.09 Å and 1 C at 1.49 Å", "C11": "3 C (1 at 1.36, 1 at 1.44 and 1 at 1.49 Å)", "C12": "1 O at 1.24 Å, 1 N at 1.38 Å and 1 C at 1.44 Å", "H1, H3, H4, H5, H7, H9, H10, H11 and H12": "1 C at 1.08 to 1.09 Å", "H2": "1 N at 1.04 Å, facing 1 N at 1.83 Å (N–H···N 180°)", "H6 and H8": "1 N at 1.01 to 1.02 Å, facing 1 O at 1.79 to 1.95 Å (N–H···O 148 to 165°)", "O1 and O2": "1 C at 1.23 to 1.24 Å", "N1, N3 and N7": "2 C at 1.32 to 1.38 Å (105 to 118° apart)", "N2": "1 H at 1.04 Å and 2 C at 1.37 and 1.38 Å (C–N–C 126°)", "N4 and N5": "3 C at 1.37 to 1.46 Å", "N6": "2 H at 1.01 and 1.02 Å (117° apart) and 1 C at 1.33 Å"}, "lowest_mixture_of_other_formulas": [{"formula": "NH4CH2O2N", "space_group": "Ibam", "share_of_atoms": 0.306, "formation_energy_eV_per_atom": -0.731, "structure_is_from": "the Materials Project"}, {"formula": "C", "share_of_atoms": 0.264}, {"formula": "NH3", "space_group": "P2_13", "share_of_atoms": 0.222, "formation_energy_eV_per_atom": -0.365, "structure_is_from": "the Materials Project"}, {"formula": "C3H6N6", "space_group": "P2_1/c", "share_of_atoms": 0.208, "formation_energy_eV_per_atom": -0.23}], "energy_above_that_mixture_meV_per_atom": 138}, "structure": {"cell": {"a": 8.183, "b": 6.152, "c": 12.75, "beta": 106.52}, "sites": [["C", "2e", 0.0231, 0.25, 0.3505], ["C", "2e", 0.0778, 0.25, 0.8432], ["C", "2e", 0.113, 0.25, 0.461], ["C", "2e", 0.2524, 0.25, 0.0289], ["C", "2e", 0.2866, 0.25, 0.3579], ["C", "2e", 0.391, 0.25, 0.8845], ["C", "2e", 0.4255, 0.25, 0.5616], ["C", "2e", 0.7565, 0.25, 0.7933], ["C", "2e", 0.8435, 0.25, 0.3248], ["C", "2e", 0.878, 0.25, 0.511], ["C", "2e", 0.9303, 0.25, 0.8718], ["C", "2e", 0.9411, 0.25, 0.9863], ["H", "2e", 0.0798, 0.25, 0.7583], ["H", "2e", 0.114, 0.25, 0.1406], ["H", "2e", 0.3544, 0.25, 0.7955], ["H", "2e", 0.4066, 0.25, 0.3378], ["H", "2e", 0.5415, 0.25, 0.5358], ["H", "2e", 0.6145, 0.25, 0.2067], ["H", "2e", 0.7635, 0.25, 0.7094], ["H", "2e", 0.7906, 0.25, 0.1567], ["H", "2e", 0.8147, 0.25, 0.5753], ["H", "4f", 0.3151, 0.6068, 0.1943], ["H", "4f", 0.4209, 0.1049, 0.61], ["H", "4f", 0.4664, 0.1058, 0.9156], ["O", "2e", 0.3924, 0.25, 0.0979], ["O", "2e", 0.8153, 0.25, 0.022], ["N", "2e", 0.0474, 0.25, 0.5458], ["N", "2e", 0.1034, 0.25, 0.0572], ["N", "2e", 0.1342, 0.25, 0.287], ["N", "2e", 0.2349, 0.25, 0.9183], ["N", "2e", 0.2819, 0.25, 0.4642], ["N", "2e", 0.7427, 0.25, 0.2226], ["N", "2e", 0.7738, 0.25, 0.4092]], "relaxed_in": "r²SCAN+rVV10", "before_relaxation": {"source": "a measured one from the Crystallography Open Database", "space_group": "P2_1/m", "cell": {"a": 8.269, "b": 6.346, "c": 12.843, "beta": 106.79}, "sites": [["C", "2e", 0.0205, 0.25, 0.354], ["C", "2e", 0.0862, 0.25, 0.8496], ["C", "2e", 0.1072, 0.25, 0.4643], ["C", "2e", 0.2553, 0.25, 0.0357], ["C", "2e", 0.2831, 0.25, 0.3649], ["C", "2e", 0.3975, 0.25, 0.8934], ["C", "2e", 0.4161, 0.25, 0.5687], ["C", "2e", 0.7678, 0.25, 0.795], ["C", "2e", 0.8421, 0.25, 0.3258], ["C", "2e", 0.8713, 0.25, 0.5106], ["C", "2e", 0.9386, 0.25, 0.876], ["C", "2e", 0.946, 0.25, 0.9893], ["H", "2e", 0.088, 0.25, 0.7656], ["H", "2e", 0.113, 0.25, 0.1433], ["H", "2e", 0.362, 0.25, 0.8058], ["H", "2e", 0.4017, 0.25, 0.3449], ["H", "2e", 0.5294, 0.25, 0.5435], ["H", "2e", 0.6173, 0.25, 0.2072], ["H", "2e", 0.784, 0.25, 0.7148], ["H", "2e", 0.7976, 0.25, 0.1616], ["H", "2e", 0.8056, 0.25, 0.5723], ["H", "4f", 0.3041, 0.6147, 0.194], ["H", "4f", 0.411, 0.1098, 0.615], ["H", "4f", 0.4702, 0.1097, 0.9216], ["O", "2e", 0.3915, 0.25, 0.1069], ["O", "2e", 0.8196, 0.25, 0.0221], ["N", "2e", 0.0394, 0.25, 0.5475], ["N", "2e", 0.1055, 0.25, 0.0618], ["N", "2e", 0.133, 0.25, 0.2924], ["N", "2e", 0.2416, 0.25, 0.9262], ["N", "2e", 0.2757, 0.25, 0.47], ["N", "2e", 0.7443, 0.25, 0.2231], ["N", "2e", 0.7699, 0.25, 0.4079]]}}, "measured": ["Measured at 90 K: a = 8.269 Å, b = 6.346 Å, c = 12.843 Å and β = 106.79° (Jarzembska et al., Crystal Growth & Design, 2013; COD 4507244). The relaxed volume is 4.6% smaller. In the measured cell, the relaxed fractional coordinates put every atom within 0.17 Å of its measured place."], "notes_on_the_results": {"notes": ["The strongest bonds, judged by their lengths, form separate C₆H₇N₅ and C₆H₈O₂N₂ groups, and the shortest contact between those is H–O at 1.79 Å. Between atoms other than H it is O–N at 2.79 Å.", "No moments survive from a start with parallel spins.", "The band gap is indirect, from the zone-boundary point k = (0.5, 0, −0.5) to a point near k = (0, 0.33, 0.49). The least direct gap lies at the zone-boundary point k = (0.5, 0, −0.5). Here k is in the reciprocal axes of the conventional cell."]}, "run_times": {"relaxation_and_ground_state": ["The learned potential PET-MAD, first guess at the structure, which DFT may not use (72 atoms): 2.1 min on 4 vCPUs (AMD EPYC).", "r²SCAN+rVV10 single point (72 atoms, 18 k-points, spin-polarised): 10 s on 16 vCPUs (AMD EPYC).", "r²SCAN+rVV10 relaxation, 3 runs (72 atoms): from 7 s (18 k-points, 2 steps) to 43 s (72 k-points, 2 steps) on 16 vCPUs, summing to 68 s.", "r²SCAN+rVV10 single point with band energies, 3 runs (72 atoms, 18 k-points): from 10 s (bands at 20 k-points) to 19 s (bands at 55 k-points) on 16 vCPUs, summing to 46 s.", "Together these used 42 vCPU-minutes."]}}